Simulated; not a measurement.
{"formula": "Tl2AgCo3F12", "space_group": "R-3m", "property": "refractive index and optical absorption", "method": {"name": "r²SCAN+U by independent particles, moved to HSE06's gap, without excitons, local fields, phonons or spin–orbit coupling", "program": "dft", "known_error": "We have no test on magnets, and in our tests on 54 other crystals with direct gaps over 1.2 eV, it missed the refractive index measured below the gap by 3% on average."}, "notes": ["Spin–orbit coupling, which is left out, narrows the band gap by an estimated 0.11 eV, and may move the onsets by as much.", "The onsets share the error of HSE06's gap. In our tests on 44 magnetic insulators of 3d metals, HSE06 missed the measured gap, mostly an edge of absorption, by 0.7 eV on average, and was usually too wide.", "Coordinates of k are in the reciprocal axes of the conventional cell.", "The remaining notes are on the crystal's structure and ground state.", "In our tests on five chlorides and bromides, the gap in r²SCAN with a U was up to 1.5 eV too narrow. We have tested no fluoride, whose gap may be several eV too narrow.", "With spin–orbit coupling a gap in r²SCAN+U is usually too narrow, so it needn't be nearer the real one than the gap without.", "r²SCAN+U can choose the wrong magnetic order, or give one to a crystal that really has none."], "caution": "Some of these results are doubtful; see the notes after them.", "values": {"refractive_index_at_long_wavelengths": 1.76, "electronic_permittivity": 3.11, "refractive_index_at_589_nm": 1.86, "refractive_index_at_589_nm_by_polarisation": {"across c": 1.75, "along c": 2.08}, "birefringence_at_long_wavelengths": 0.212, "birefringence_at_589_nm": 0.331, "abbe_number": null, "onset_of_direct_absorption_at_1_per_μm_eV": 2.6, "onset_above_band_gap_eV": 0.04, "onset_of_direct_absorption_at_10_per_μm_eV": 2.73, "direct_absorption_at_589_nm_per_μm": 0, "efficiency_of_an_ideal_solar_cell_0.5_μm_thick_by_direct_absorption_percent": 8.4}, "structure": {"cell": {"a": 7.444, "c": 16.618}, "sites": [["Tl", "6c", 0, 0, 0.3863], ["Ag", "3a", 0, 0, 0], ["Co", "9d", 0.5, 0, 0.5], ["F", "18h", 0.1279, 0.8721, 0.1561], ["F", "18h", 0.1531, 0.8469, 0.7233]], "relaxed_in": "r²SCAN+U (U = 2.3 eV on Co)", "starting_structure": "a calculated one from the Alexandria database"}, "ground_state": {"method": "r²SCAN+U", "program": "dft", "energy_above_hull_meV_per_atom": 61, "magnetic_order": "ferrimagnetic", "kind_of_order_is_decided_in_this_method": false}, "notes_on_the_results": {"notes": ["Every transition is moved up by 1.44 eV, which makes the least direct gap 2.60 eV, as in HSE06. The band gap in HSE06 is 2.56 eV, and without a phonon or the flip of a spin nothing is absorbed between the two.", "The transition across r²SCAN+U's least direct gap, at the zone-boundary point k = (0, 0, 1.5), is weak: its Kane energy 2|p|²/m is 0.10 eV, as a mean over polarisations (0.01 across c and 0.27 along c). No transition at that point up to 3.0 eV higher has a mean Kane energy of 1 eV.", "Some polarisation reaches 1 per μm at 2.60 eV, and at 2.77 eV all of them do, a spread of 0.17 eV. By axis, it is first reached at 2.64 eV across c and 2.60 eV along c.", "Up to 10 eV, the mean ε₂, smoothed by 0.1 eV, has 6 peaks, of which the lowest in energy and the most prominent are 2.0 at 2.8 eV, 2.0 at 5.6 eV, 3.7 at 7.9 eV and 3.1 at 9.6 eV.", "The mean index rises by 0.2531 from 656 to 486 nm, for an Abbe number of 3.4, which doesn't count, since the crystal absorbs at or near those wavelengths.", "Sunlight (AM1.5G) offers 5.5 mA/cm² above the band gap of 2.56 eV, of which a film 500 nm thick on a mirror, with no reflection at its front, absorbs 4.0. With only the radiative loss of a perfect absorber with that gap, a film's efficiency would be 8.4%. That is as uncertain as the absorption near the edge.", "The shift exceeds the gap that it corrects, so the strength of the absorption near the edge is uncertain. Where that absorption is strong, the index is uncertain too, even at long wavelengths. In a magnet one shift for all transitions is crude, and those within an ion's own shell, which colour many such crystals, are missing. Its magnetic order, with its orbitals, has less symmetry than the given structure, and so adds to any difference between polarisations. Domains, or warmth, would average that part out. If p, d or f levels of Tl form a band edge, spin–orbit coupling mixes them, which can brighten a weak or forbidden transition, though not one that parity forbids, and can shrink the spread between polarisations.", "The order of its spins splits polarisations that the given structure makes alike, so the spread of the onsets is unsure, and the birefringence may owe something to that order.", "The remaining notes are on the crystal's structure and ground state.", "The magnetic order is undecided, since the lowest states are too close to rank with confidence.", "The gap depends on the order: in r²SCAN+U and on the same k-points, another state, with opposed spins and no net moment, has a gap that is 0.11 eV wider.", "In its magnetic order, a distortion shifts atoms by up to 0.03 Å, which is averaged out in the structure that is given."]}, "run_times": {"this_property": ["HSE06 single point with band energies (18 atoms, 3×3×3 k-mesh, bands at 5 k-points, spin-polarised): 1.7 min on 16 vCPUs (AMD EPYC).", "r²SCAN+U single point with independent-particle optics (18 atoms, 6×6×6 k-mesh, 164 bands, k·p interpolation between the k-points, spin-polarised): 2.7 min on 16 vCPUs (Intel Xeon).", "r²SCAN+U single point with independent-particle optics (18 atoms, 6×6×6 k-mesh, 1 k-point for the optics, 39 empty bands, spin-polarised): 2.1 min on 16 vCPUs (Intel Xeon).", "Together these used 1.7 vCPU-hours."]}}